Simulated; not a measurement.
{"formula": "La6Ge3SeS2", "space_group": "C2/m", "property": "orbital make-up of the electronic states", "method": {"name": "r²SCAN+rVV10, with Löwdin's projections of the states", "program": "our DFT code", "known_error": "In our tests on 61 crystals, our DFT code and VASP agreed within 0.05 eV on a centre and 1 point on a share nine times in ten, but another choice of orbitals often changes a share by 10 to 60% of itself, and typically moves a centre by 0.1 eV, or by 0.3 for an early metal's d and 0.7 for a metal's p."}, "notes": ["Our DFT code projects the states on free atoms' orbitals, made orthogonal by Löwdin's method, and our own script averages over energy, so counts and shares are approximate.", "A shell's centre is the mean energy of the middle 80% of its filled states, over all its element's atoms, and its marks are the means around their 10% and 90% points. Its count includes its share of the bonds, so a formally empty shell has one too.", "Energies are from the Fermi level, and states are counted down to −12 eV, or −17 for La 5d, Ge 4s, Ge 4p, Se 4p and S 3p. A shell may have gaps between its marks, so its centre is a mean and needn't be a level. Weight in a distant band can pull a mark far out, and the centre too.", "Densities of states are of both spins, and are converged to about 5%, except beside narrow peaks and in dips. Those at the Fermi level are averaged over about 0.1 eV, so beside a steep edge they take in its tail.", "The rest of the states lies in shells that aren't named, such as most elements' outer s, or in no orbital, as between the atoms. Most metals' empty p shells aren't projected on, so their neighbours' counts and shares take in part of that weight.", "The d shell of La is wide enough to take in part of the neighbours' states, so its weight in the filled states and at the Fermi level can be too high.", "The f shell of La is empty in the free atom, so its count is mixed in from other states, and its weight in the filled states and at the Fermi level depends much on the projection.", "These states are calculated without spin–orbit coupling, which would split Se 4p."], "caution": "The crystal's structure or ground state is in some doubt; see the notes after the results.", "structure": {"cell": {"a": 18.856, "b": 4.339, "c": 8.649, "beta": 102.88}, "sites": [["La", "4i", 0.1665, 0, 0.0835], ["La", "4i", 0.1692, 0, 0.584], ["La", "4i", 0.4997, 0, 0.2436], ["Ge", "2a", 0, 0, 0], ["Ge", "4i", 0.3339, 0, 0.6678], ["Se", "2c", 0, 0, 0.5], ["S", "4i", 0.3328, 0, 0.1661]], "relaxed_in": "r²SCAN+rVV10", "starting_structure": "a calculated one from the Alexandria database"}, "values": {"filled_shells": {"La 5d": {"electrons_per_atom": 2.0, "centre_eV": null, "lower_mark_eV": null, "upper_mark_eV": -0.4}, "La 4f": {"electrons_per_atom": 0.1, "centre_eV": -1.42, "lower_mark_eV": -4.3, "upper_mark_eV": -0.2}, "Ge 4s": {"electrons_per_atom": 1.4, "centre_eV": -7.12, "lower_mark_eV": -7.3, "upper_mark_eV": -6.5}, "Ge 4p": {"electrons_per_atom": 3.1, "centre_eV": -0.83, "lower_mark_eV": -2.6, "upper_mark_eV": -0.3}, "Se 4p": {"electrons_per_atom": 4.6, "centre_eV": -3.53, "lower_mark_eV": -4.1, "upper_mark_eV": -2.9}, "S 3p": {"electrons_per_atom": 4.7, "centre_eV": -3.68, "lower_mark_eV": -4.1, "upper_mark_eV": -3.1}}, "states_at_the_fermi_level_per_eV_per_atom": 0.19, "mean_states_per_eV_per_atom_in_ranges_from_the_fermi_level": {"−1.5 to 0 eV": 0.99, "−0.3 to 0 eV": 0.45, "0 to 0.3 eV": 0.14, "0 to 1.5 eV": 0.35}, "shares_at_the_fermi_level_percent": {"Ge 4p": 42, "La 5d": 40, "La 4f": 10, "S 3p": 4, "Se 4p": 2, "the rest": 2}, "states_at_the_fermi_level_per_eV_per_atom_of_its_element": {"La 5d": 0.15, "La 4f": 0.037, "Ge 4s": 0.0, "Ge 4p": 0.31, "Se 4p": 0.046, "S 3p": 0.042}}, "ground_state": {"method": "r²SCAN+rVV10", "program": "our DFT code", "energy_above_hull_meV_per_atom": 32, "magnetic_order": "none"}, "notes_on_the_results": {"notes": ["Part of La 5d lies far down, among the s bands, which pull its lower mark down to −7.7 eV, and can pull its centre too, which comes out at −2.15 eV, so neither is given as a value.", "Within 1.5 eV of the Fermi level the density of states, per eV and atom and averaged over about 0.1 eV, is highest (1.55) at −0.80 eV. It stays above half of that from −1.28 to −0.23 eV. Within 1.5 eV of the Fermi level it is lowest (0.13) at +0.10 eV.", "The remaining notes are on the crystal's structure and ground state.", "The ground state's bands, in r²SCAN+rVV10, touch or overlap only slightly, and that functional can close a real gap."]}, "run_times": {"this_property": ["Our DFT code, r²SCAN+rVV10 single point with density of states (12 atoms, 405 k-points, 2,048-point k-mesh for the density of states): 2.6 min on 16 vCPUs (AMD EPYC)."]}}